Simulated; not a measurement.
{"material": "amorphous In₅₆Al₂₄Zn₂₀ oxide", "nominal_atomic_percent": {"Al": 10.0, "In": 23.33, "O": 58.33, "Zn": 8.33}, "how_its_cells_were_made": "The learned potential PET-MAD-S 1.6 cooled 6 melts of about 100 atoms (starting temperature 3100 to 3600 K) at 69 to 79 K/ps, with its pressure corrected to DFT's, to 45% of their starting temperature, and then to 300 K in a few ps. VASP, in r²SCAN+rVV10 without spin, then relaxed each glass's atoms and volume at 0 K. Springs kept the hot anions from pairing. So fast a quench leaves more disorder than a real glass has, and the composition may really crystallise or unmix.", "cell": "Number 5 of 6. One cell's values scatter about the glass's.", "atoms_in_the_cell": {"Al": 10, "In": 24, "O": 60, "Zn": 9}, "structure": {"method": "A learned potential's quench, last relaxed in r²SCAN+rVV10 by our DFT code.", "cubic_cell_side_angstrom": 10.803, "positions_angstrom": {"Al": [[8.53, 3.3, 10.15], [7.13, 4.17, 7.53], [0.14, 1.9, 0.81], [2.66, 8.42, 10.35], [0.53, 10.28, 9.58], [2.9, 9.42, 2.92], [6.31, 1.88, 6.17], [2.17, 0.56, 7.88], [4.42, 2.94, 8.76], [7.89, 10.13, 1.93]], "In": [[5.6, 8.01, 3.76], [3.33, 0.77, 0.44], [9.65, 4.0, 5.85], [6.68, 7.11, 6.62], [5.53, 9.72, 8.23], [7.88, 10.46, 5.19], [7.97, 2.55, 2.57], [10.75, 9.45, 1.67], [4.31, 6.28, 8.74], [2.8, 8.58, 7.05], [0.58, 6.46, 0.42], [0.89, 7.13, 4.25], [1.24, 5.86, 7.77], [0.36, 0.52, 4.7], [9.2, 1.15, 7.9], [5.59, 8.38, 0.6], [2.59, 4.22, 0.32], [10.07, 8.71, 7.22], [7.17, 5.2, 4.15], [5.85, 4.97, 0.95], [4.26, 3.11, 3.45], [0.19, 3.91, 3.23], [8.36, 6.4, 9.15], [2.16, 3.1, 6.2]], "O": [[0.49, 1.22, 8.55], [0.43, 3.93, 7.24], [0.32, 2.59, 4.9], [7.79, 8.23, 8.1], [2.1, 6.98, 5.98], [2.66, 6.81, 0.43], [4.24, 9.8, 4.08], [2.68, 7.73, 3.36], [8.83, 3.97, 3.8], [3.35, 9.5, 1.18], [2.86, 4.17, 4.55], [9.66, 10.03, 8.85], [1.26, 5.02, 1.88], [7.7, 6.9, 3.1], [1.34, 10.25, 3.18], [7.46, 3.65, 0.68], [4.78, 1.68, 10.0], [0.03, 5.36, 4.75], [8.4, 4.33, 8.75], [4.7, 2.05, 5.32], [7.18, 8.53, 5.13], [6.2, 3.81, 3.0], [5.43, 6.26, 4.97], [6.95, 1.28, 4.32], [10.79, 0.23, 0.36], [10.57, 7.53, 2.42], [8.03, 2.68, 6.58], [9.65, 0.1, 6.14], [2.38, 10.52, 9.64], [1.27, 4.9, 9.7], [8.03, 1.75, 9.45], [2.01, 0.89, 5.99], [3.77, 10.47, 7.34], [5.12, 6.92, 2.05], [6.3, 9.47, 2.34], [8.66, 8.99, 0.84], [10.18, 3.03, 10.55], [4.14, 1.36, 2.32], [4.86, 7.99, 7.15], [9.02, 10.07, 3.29], [2.41, 7.39, 8.73], [6.41, 10.01, 10.1], [2.9, 2.28, 8.1], [1.87, 2.27, 0.63], [0.83, 8.66, 10.59], [4.42, 4.41, 9.88], [3.26, 4.95, 7.33], [10.34, 8.45, 5.2], [4.41, 8.29, 9.76], [6.28, 5.7, 8.14], [5.75, 3.02, 7.57], [6.65, 0.25, 6.9], [7.36, 0.91, 1.48], [6.81, 6.68, 0.0], [7.83, 5.25, 6.16], [1.13, 9.7, 7.67], [10.18, 2.13, 2.35], [10.17, 6.79, 7.98], [9.44, 6.07, 0.08], [3.98, 4.48, 1.82]], "Zn": [[8.4, 6.97, 1.34], [3.84, 0.34, 5.48], [8.2, 9.36, 9.79], [3.22, 6.29, 2.22], [0.64, 3.14, 9.04], [6.54, 1.18, 10.52], [5.58, 0.41, 3.1], [8.99, 8.04, 3.93], [3.64, 5.71, 5.56]]}}, "density": {"method": "The volume that VASP's r²SCAN+rVV10 gave after the learned potential's quench.", "known_error": "It was 4% from the measured density (root mean square) in 45 oxide glasses and dense films.", "g_per_cm3": 6.02}, "thermal_conductivity": {"method": "Calculated by the harmonic theory of Allen and Feldman, in r²SCAN+rVV10 without spin, by our plane-wave PAW DFT code. That relaxed the cell's atoms again at its volume, to 0.003 eV/Å, and found its force constants by perturbation theory, at 500 eV and Γ. They were interpolated to 4×4×4 wavevectors, with the long-ranged forces of the Born charges. A mode's diffusivity sums its couplings to the others by the heat flux, and we gave that sum's delta function a Gaussian's standard deviation of 1.1 meV, which is four spacings of the lower half of the modes. The modes have Bose–Einstein statistics, and the structure is frozen at every temperature. Anharmonicity, the long free paths of sound waves, any electrons' heat and a film's interfaces are left out.", "known_error": "It usually reads low, and it failed its check on films. For about 55 bulk oxide glasses at room temperature, it gave a median 0.8 of the measured value, and 0.65 to 1.1 for eight in ten. About a quarter of those were measured as diffusivities, which we multiplied by our own heat capacities. For 19 oxide and nitride films the median was 0.8 too, but that range was 0.5 to 1.6, and it predicted the changes between one laboratory's films no better than assuming none. In–Zn and In–Ga–Zn oxides read 0.45 to 0.75, and no oxide of Hf or Zr could be checked. Other temperatures are nearly unchecked, and the cold values can be much lower still, as Si₃N₄'s was at 100 K.", "at_300_k_w_per_m_k": 0.785, "along_x_y_and_z_at_300_k_w_per_m_k": [0.761, 0.765, 0.829], "by_temperature_w_per_m_k": {"100 K": 0.421, "150 K": 0.565, "200 K": 0.666, "250 K": 0.736, "300 K": 0.785, "400 K": 0.844, "500 K": 0.877, "600 K": 0.896}}, "dielectric_response": {"method": "Perturbation theory in r²SCAN+rVV10 by our DFT code, on a shifted 2×2×2 mesh, with the ions' part from the harmonic modes at Γ. One soft mode can dominate that part in a cell.", "known_error": "These weren't themselves checked against measurements. In 356 oxide cells both constants were a median 2% above those of a method in VASP, whose static constant erred by about 25% against measured oxides. That one was 1.6 to 1.8 times too high for five of nine films with much La or Zr, and only 0.4 to 0.6 of the four highest measured constants, those of Nb₂O₅, SrTa₂O₆, LaLuO₃ and a bismuth borate.", "electronic_dielectric_constant": 4.1, "static_dielectric_constant": 14.7, "mean_born_charges_e": {"Al": 2.88, "In": 3.23, "O": -2.09, "Zn": 2.1}}, "run_times": ["r²SCAN+rVV10 relaxation, perturbation theory with a field and Allen–Feldman sums in our DFT code (103 atoms): 510 s on 16 vCPUs (AMD EPYC)."]}